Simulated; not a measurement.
{"formula": "CrFeRh4Ga2", "space_group": "P4/mmm", "property": "plasma frequency and Fermi velocity", "method": {"name": "r²SCAN", "program": "The DFT code and BoltzTraP2 26.3.1", "known_error": "In our tests on 28 metals, its plasma frequencies missed the measured ones by 13% in the median and were mostly too high, most of all in the magnets Fe and FeSn, at 1.7 and 2.6 times the measured."}, "notes": ["BoltzTraP2 interpolated the bands from 1152 irreducible k-points. The sums over the Fermi surface are at 300 K, without spin–orbit coupling. The plasma frequency is Drude's, unscreened. All electrons are taken to have one mean free path λ, which isn't calculated. Correlations that make electrons heavier are left out.", "These are the figures of the magnetic order that is given, and can change much with that order.", "The remaining notes are on the crystal's structure and ground state.", "r²SCAN can give a metal moments that are too large, or that the real one lacks, and can choose the wrong order."], "values": {"plasma_frequency_eV": 1.81, "rms_fermi_velocity_1e5_m_per_s": 2.95, "resistivity_times_mean_free_path_1e-16_ohm_m2": 49.2, "lowest_plasma_frequency_eV": 1.71, "highest_plasma_frequency_eV": 1.86, "resistivity_times_mean_free_path_along_best_axis_1e-16_ohm_m2": 47.5, "resistivity_times_mean_free_path_along_worst_axis_1e-16_ohm_m2": 52.9, "spin_polarisation_of_current_percent": 86}, "structure": {"cell": {"a": 4.258, "c": 5.959}, "sites": [["Cr", "1a", 0, 0, 0], ["Fe", "1d", 0.5, 0.5, 0.5], ["Rh", "4i", 0, 0.5, 0.2528], ["Ga", "1b", 0, 0, 0.5], ["Ga", "1c", 0.5, 0.5, 0]], "relaxed_in": "r²SCAN", "starting_structure": "a calculated one from the Open Quantum Materials Database"}, "ground_state": {"method": "r²SCAN", "program": "dft", "energy_above_hull_meV_per_atom": 0, "magnetic_order": "ferromagnetic"}, "notes_on_the_results": {"notes": ["The plasma frequency is 1.86 eV in the ab plane and 1.71 along c, with a root mean square of 1.81.", "The resistivity times λ is 47.5 × 10⁻¹⁶ Ω m² in the ab plane and 52.9 along c, with a harmonic mean of 49.2.", "The mean plasma frequency is 1.75 eV for the majority spin and 0.48 eV for the minority spin, which add in squares. In these sums the two spins have 0.18 and 0.01 states per eV and atom, with root-mean-square velocities of 2.93 and 3.26 × 10⁵ m/s. With one relaxation time, the current's spin polarisation is 86%, in favour of the majority spin."]}, "run_times": {"this_property": ["r²SCAN single point with band energies, 9 runs (8 atoms, 768 k-points, spin-polarised): from 10 s (bands at 75 k-points) to 27 s (bands at 320 k-points) on 16 vCPUs (AMD EPYC), summing to 2.9 min.", "BoltzTraP2, band interpolation and Boltzmann transport, 4 runs (8 atoms, 15 bands): from 6 s (75 irreducible k-points) to 16 s (1,152 irreducible k-points) on 4 vCPUs (AMD EPYC), summing to 35 s.", "Together these used 49 vCPU-minutes."]}}